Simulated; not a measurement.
{"formula": "Pd4Ag", "space_group": "Immm", "property": "plasma frequency and Fermi velocity", "method": {"name": "r²SCAN", "program": "The DFT code and BoltzTraP2 26.3.1", "known_error": "In our tests on 28 metals, its plasma frequencies missed the measured ones by 13% in the median and were mostly too high, most of all in the magnets Fe and FeSn, at 1.7 and 2.6 times the measured."}, "notes": ["BoltzTraP2 interpolated the bands from 3591 irreducible k-points. The sums over the Fermi surface are at 300 K, without spin–orbit coupling. The plasma frequency is Drude's, unscreened. All electrons are taken to have one mean free path λ, which isn't calculated. Correlations that make electrons heavier are left out.", "These are the figures of the magnetic order that is given, and can change much with that order."], "caution": "The crystal's structure or ground state is in some doubt; see the notes after the results.", "structure": {"cell": {"a": 2.789, "b": 3.939, "c": 13.995}, "sites": [["Pd", "4i", 0, 0, 0.2014], ["Pd", "4i", 0, 0, 0.3978], ["Ag", "2a", 0, 0, 0]], "relaxed_in": "r²SCAN", "starting_structure": "a calculated one from the Alexandria database"}, "values": {"plasma_frequency_eV": 5.17, "rms_fermi_velocity_1e5_m_per_s": 3.6, "resistivity_times_mean_free_path_1e-16_ohm_m2": 9.46, "lowest_plasma_frequency_eV": 4.57, "highest_plasma_frequency_eV": 5.76, "resistivity_times_mean_free_path_along_best_axis_1e-16_ohm_m2": 7.21, "resistivity_times_mean_free_path_along_worst_axis_1e-16_ohm_m2": 12.8, "spin_polarisation_of_current_percent": 23}, "ground_state": {"method": "r²SCAN", "program": "dft", "energy_above_hull_meV_per_atom": 17, "magnetic_order": "ferromagnetic", "kind_of_order_is_decided_in_this_method": false}, "notes_on_the_results": {"notes": ["The plasma frequency is 5.76 eV along a, 5.12 along b and 4.57 along c, with a root mean square of 5.17.", "The resistivity times λ is 7.21 × 10⁻¹⁶ Ω m² along a, 9.97 along b and 12.8 along c, with a harmonic mean of 9.46.", "The mean plasma frequency is 4.06 eV for the majority spin and 3.21 eV for the minority spin, which add in squares. In these sums the two spins have 0.20 and 1.02 states per eV and atom, with root-mean-square velocities of 7.01 and 2.43 × 10⁵ m/s. With one relaxation time, the current's spin polarisation is 23%, in favour of the majority spin.", "The remaining notes are on the crystal's structure and ground state.", "The magnetic order is undecided, since the lowest states are too close to rank with confidence. DFT often gives a metal weak moments that the real one lacks, so this one's may not be real."]}, "run_times": {"this_property": ["r²SCAN single point with band energies, 13 runs (5 atoms, 1,200 k-points, spin-polarised): from 13 s (bands at 599 k-points) to 20 s (bands at 320 k-points) on 16 vCPUs (AMD EPYC), summing to 3.7 min.", "BoltzTraP2, band interpolation and Boltzmann transport, 3 runs (5 atoms): from 33 s (17 bands, 176 irreducible k-points) to 38 s (19 bands, 1,104 irreducible k-points) on 4 vCPUs (AMD EPYC), summing to 1.8 min.", "BoltzTraP2, band interpolation and Boltzmann transport (5 atoms, 20 bands, 3,591 irreducible k-points): 77 s on 32 vCPUs (Intel Xeon).", "Together these used 1.8 vCPU-hours."]}}